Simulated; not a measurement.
{"formula": "SrGa2Se4", "space_group": "Cccm", "property": "electronic permittivity and Born charges", "method": {"name": "HSE06 perturbation theory, with the ions held, on the structure from r²SCAN+rVV10", "program": "dft", "known_error": "In our tests of HSE06 on 19 crystals without moments, the electronic permittivity was typically 2% from the measured one, and at worst 35% too low."}, "notes": ["The indices and the reflectance, at normal incidence, hold well below the gap and above the vibrations, and the polarisability is by Clausius and Mossotti's relation. A single permittivity is a mean over directions, and the single index and the reflectance follow from the mean electronic permittivity. The principal indices are listed lowest first, and the birefringence is their spread.", "Tensors have x along a and y in the plane of a and b, and a Born tensor is that of the atom at its site's listed position, with a row for each direction of the field. An element's sites are numbered in the structure's order.", "The structure's stability wasn't tested in HSE06.", "The remaining notes are on the crystal's structure and ground state.", "The gap in r²SCAN+rVV10 is typically 20 to 30% too narrow, by our tests."], "caution": "Some of these results are doubtful; see the notes after them.", "values": {"electronic_permittivity": 5.66, "refractive_index": 2.38, "principal_refractive_indices": [2.279, 2.281, 2.568], "birefringence": 0.289, "reflectance_below_the_gap": 0.167, "electronic_polarisability_Å3_per_formula_unit": 27.0, "electronic_permittivity_tensor": [[6.6, 0, 0], [0, 5.2, 0], [0, 0, 5.2]], "born_charges_e": [{"site": "Sr", "mean": 2.61, "tensor": [[1.96, 0, 0], [0, 2.91, 0], [0, 0, 2.94]]}, {"site": "Ga", "mean": 2.58, "tensor": [[3.6, -0.25, 0], [-0.01, 2.09, 0], [0, 0, 2.05]]}, {"site": "Se1", "mean": -1.94, "tensor": [[-2.29, -0.32, 0], [-0.31, -1.49, 0], [0, 0, -2.02]]}, {"site": "Se2", "mean": -1.95, "tensor": [[-2.29, 0.22, 0], [0.25, -2.05, 0], [0, 0, -1.5]]}]}, "structure": {"cell": {"a": 6.261, "b": 10.869, "c": 10.923}, "sites": [["Sr", "4a", 0, 0, 0.25], ["Ga", "8l", 0.0013, 0.2607, 0], ["Se", "8k", 0.25, 0.25, 0.1692], ["Se", "8l", 0.2349, 0.9189, 0]], "relaxed_in": "r²SCAN+rVV10", "starting_structure": "a calculated one from the Materials Project"}, "ground_state": {"method": "r²SCAN+rVV10", "program": "dft", "energy_above_hull_meV_per_atom": 5, "magnetic_order": "none"}, "notes_on_the_results": {"notes": ["The field's k-mesh was a little too coarse. So HSE06's response is corrected by two thirds of the change that r²SCAN shows from that mesh to a converged one, since HSE06's electronic permittivity changed by about that share in our tests. Uncorrected, the mean electronic permittivity is 5.53.", "The remaining notes are on the crystal's structure and ground state.", "The crystal lies 5 meV per atom above another structure of this formula, one from OQMD in space group Fddd."]}, "run_times": {"this_property": ["HSE06 single point (14 atoms, 18 k-points): 47 s on 16 vCPUs (AMD EPYC).", "HSE06 DFPT permittivity and Born charges with their ground state (14 atoms, 18 k-points): 11 min on 32 vCPUs (AMD EPYC).", "r²SCAN DFPT permittivity and Born charges with their ground state, 2 runs (14 atoms): 80 s (18 k-points) and 4.0 min (48 k-points, 256-point k-mesh for the field's response in a reduced basis) on 16 vCPUs (AMD EPYC).", "Together these used 7.3 vCPU-hours."]}}